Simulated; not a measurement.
{"material": "amorphous SiO₂/largely crystalline HfO₂ with an oxide layer of 75% Ba and 25% V", "family": "dipole layers between amorphous silica and largely crystalline hafnia", "design": {"dopant": "V", "codopant": "Ba", "share": 75}, "added_cations_1e14_per_cm2": {"Ba": 5.44, "V": 1.81}, "method": "Learned potentials made this structure. NEP89 quenched the two films, and PET-MAD relaxed them, and then, with every mass set to 25 u, melted the middle of the stack at 5000 K, held it at 3200 K for 4.5 ps, cooled it to 1400 K in 9 ps and then to 100 K, and relaxed it. r²SCAN at 500 eV (PAW, Γ point, dipole correction) then relaxed it for up to 12 steps, towards 0.12 eV/Å. Atoms tagged 0 stayed where the potentials put them, and those tagged 2 moved as one body. The undoped stacks' and crystalline oxides' values were calculated beforehand in the DFT code, with the same PAW files. A threshold shift is the vacuum step of a blank, which is the same stack with a layer of HfO₂, less this stack's.", "check_against_measurements": "This method missed its check: for six elements, differences between mean shifts were 0.32 V off, where 0.25 was allowed and predicting no change gives 0.44. That supports a large change's direction, and not its size. The other quantities are unchecked. No measured shift was compared for Ba. No measured shift was compared for V.", "limits": "There is no silicon channel, gate metal or fixed charge, and the layer was put at the interface by hand. The potentials have no explicit long-range electrostatics. PET-MAD's energies favour large dipoles more than r²SCAN's do, so it probably exaggerates differences between layers. The slab's free faces can set its gap. The melt's height is fixed by an assumed volume for each oxide, which the added thickness mostly repeats.", "note": "This is one small glass. Its step scatters from glass to glass by 0.6 to 1.2 V, depending on the layer, so only the mean of many is a prediction. A state's shares are as the DFT code divides it among the atoms, and another division would give other shares.", "zero_of_the_shifts": "The blank only adds HfO₂ to HfO₂, which should shift nothing, yet its vacuum step lies 0.26 ± 0.05 V from that of the stack with no layer, for an unknown cause. So the zero of these shifts is unsure by about that much, and those from the blank were mostly more negative than the measured ones.", "threshold_shift_of_all_cells_V": {"mean": -1.229, "standard_error": 0.091, "cells": 128, "mean_from_the_stack_with_no_layer": -0.965}, "r2SCAN": {"vacuum_step_hafnia_less_silica_eV": -0.624, "slab_gap_eV": 2.349, "highest_filled_state_shares": {"O": 0.94, "Si": 0.0, "Hf": 0.03, "Ba": 0.02, "V": 0.0}, "lowest_empty_state_shares": {"O": 0.26, "Si": 0.01, "Hf": 0.01, "Ba": 0.02, "V": 0.71}, "threshold_shift_V": -1.321, "largest_force_left_eV_per_angstrom": 0.1, "dopants": {"Ba": {"effective_coordination_number": 5.76, "oxygen_bond_angstrom": 2.679, "share_of_its_oxygens_on_Si": 0.33, "share_of_its_oxygens_on_Hf": 0.54}, "V": {"effective_coordination_number": 3.95, "oxygen_bond_angstrom": 1.733, "share_of_its_oxygens_on_Si": 0.33, "share_of_its_oxygens_on_Hf": 0.22}}, "Si_O_Si_bridges": 44, "oxygens_on_one_Si": 8, "O_O_bonds": 0}, "structure_from_the_learned_potentials": {"cell_angstrom": [10.5, 10.5, 30.0], "elements": "O O O O O Si Si O Si Si Si Si O O O O O O Si O O O Si O Si Si O Si Si O O O O O O Si O O O O Si O O O O Si Si Si O O O Si Si Si O O O O O O O Si O O O Si O O Si Si O O Hf Hf O Hf Hf O Hf O O O O O Hf O O O O Hf O O Hf Hf Hf Hf Hf O Hf O O Hf Hf O O O O O O O O Hf O O Hf O Hf O O O O O Hf O O Hf O O O O O Hf O O O O Hf O Hf O O O Hf O Ba O O V Ba O O O Ba Ba V O Ba O O Ba O O O", "tags": "1110001010101101001111000100110001011100111010110101001111011100011100002121211222111211111221211111222121112222222222212111111221222111211212221111111111111111111", "positions_angstrom": [[7.412, 0.703, 10.058], [1.307, 7.77, 9.951], [5.574, 8.167, 15.342], [3.056, 2.138, 5.448], [9.836, 2.84, 7.741], [6.588, 8.017, 8.698], [9.46, 7.037, 12.643], [6.633, 6.939, 7.494], [2.797, 8.216, 9.499], [5.746, 5.693, 7.006], [5.597, 3.614, 11.459], [9.728, 3.36, 6.186], [9.436, 9.634, 10.514], [3.618, 1.297, 13.829], [7.892, 8.933, 8.543], [2.805, 0.662, 11.373], [4.562, 0.267, 6.615], [6.863, 2.815, 7.681], [6.495, 6.634, 11.581], [2.086, 4.658, 13.624], [6.606, 0.312, 15.144], [6.492, 7.345, 10.147], [1.737, 2.535, 6.282], [1.404, 1.349, 7.358], [3.181, 6.99, 6.861], [0.855, 6.213, 10.203], [0.522, 5.616, 8.69], [4.098, 9.515, 7.482], [9.532, 10.047, 12.061], [5.58, 6.47, 17.554], [2.936, 9.624, 8.634], [5.341, 8.984, 8.371], [10.031, 4.957, 6.312], [3.83, 9.384, 13.066], [1.696, 6.51, 6.46], [1.363, 1.407, 11.298], [3.67, 8.15, 10.843], [5.294, 7.133, 12.536], [3.284, 7.019, 8.496], [5.412, 4.876, 8.367], [3.981, 0.439, 12.539], [0.654, 1.545, 9.847], [6.373, 5.028, 11.437], [1.871, 3.975, 7.05], [4.082, 3.857, 12.023], [6.883, 3.196, 6.086], [2.464, 4.226, 12.118], [6.56, 9.333, 15.915], [3.531, 8.483, 6.359], [1.532, 2.894, 11.894], [0.426, 2.668, 5.326], [3.857, 7.888, 12.434], [5.512, 3.273, 8.481], [0.095, 1.511, 8.313], [10.129, 6.372, 11.284], [7.839, 6.996, 12.39], [5.447, 0.389, 11.826], [9.849, 8.664, 12.866], [6.562, 4.777, 5.957], [8.15, 0.322, 12.485], [6.696, 2.566, 12.114], [8.498, 10.2, 9.321], [9.449, 0.382, 8.216], [4.343, 6.039, 6.281], [8.344, 2.953, 5.478], [6.925, 1.006, 11.615], [5.409, 2.9, 10.018], [2.744, 7.096, 13.269], [0.892, 5.282, 7.152], [4.426, 1.811, 6.239], [4.299, 2.592, 7.662], [5.72, 2.302, 5.391], [7.38, 1.773, 24.244], [0.436, 2.695, 20.424], [2.127, 0.63, 24.663], [0.505, 8.275, 20.481], [3.88, 1.78, 24.244], [5.482, 9.491, 20.982], [4.304, 7.963, 17.172], [2.124, 5.883, 24.671], [0.377, 3.033, 22.665], [9.127, 8.323, 24.613], [9.133, 4.269, 20.971], [7.319, 4.079, 18.954], [5.544, 0.171, 19.082], [5.632, 0.629, 24.667], [3.232, 6.983, 18.699], [0.49, 4.182, 19.002], [2.089, 6.892, 20.941], [7.243, 8.256, 20.552], [5.818, 1.7, 20.457], [0.375, 5.558, 22.857], [3.875, 7.033, 24.241], [2.168, 0.353, 18.845], [9.128, 9.691, 23.135], [7.475, 2.877, 20.61], [5.777, 5.448, 19.287], [5.533, 9.678, 17.186], [9.145, 5.212, 18.986], [5.654, 4.211, 21.032], [9.125, 5.881, 24.674], [0.377, 1.776, 24.244], [5.629, 9.694, 23.138], [7.237, 9.596, 19.151], [5.627, 5.885, 24.671], [2.146, 9.486, 20.966], [3.956, 1.56, 18.758], [2.17, 4.181, 21.014], [7.38, 0.308, 22.846], [5.627, 3.072, 24.618], [9.128, 3.068, 24.627], [2.126, 9.697, 23.135], [2.124, 8.324, 24.607], [0.376, 8.284, 22.654], [7.378, 7.03, 24.243], [0.376, 0.311, 22.849], [9.127, 4.44, 23.152], [7.387, 3.031, 22.665], [5.624, 8.326, 24.613], [1.645, 5.393, 16.028], [3.878, 8.285, 22.655], [2.244, 1.682, 20.647], [3.937, 2.825, 20.463], [3.906, 4.383, 19.066], [9.158, 8.997, 20.96], [2.042, 5.499, 19.482], [2.356, 0.402, 16.851], [7.382, 8.28, 22.657], [3.876, 5.558, 22.858], [0.658, 1.619, 18.724], [3.881, 0.311, 22.851], [5.627, 4.446, 23.149], [2.129, 3.071, 24.619], [0.145, 6.673, 19.233], [7.76, 6.595, 19.555], [8.864, 1.878, 15.92], [0.376, 7.032, 24.241], [9.09, 5.404, 17.016], [3.732, 8.117, 20.537], [9.126, 0.625, 24.665], [5.441, 6.982, 20.524], [7.379, 5.557, 22.857], [2.124, 4.444, 23.148], [3.879, 3.033, 22.662], [10.398, 7.518, 16.649], [4.197, 5.36, 15.212], [8.04, 8.786, 16.215], [2.749, 6.024, 14.884], [6.929, 6.012, 15.337], [3.894, 9.365, 18.9], [0.32, 0.556, 12.29], [0.749, 9.286, 18.755], [3.886, 2.531, 16.226], [1.867, 9.933, 14.694], [7.183, 1.781, 15.995], [2.786, 7.685, 15.848], [9.183, 0.271, 18.119], [9.723, 6.292, 14.024], [6.46, 3.185, 15.436], [10.248, 3.984, 15.055], [6.692, 1.476, 17.623], [9.069, 1.74, 20.368], [2.004, 5.282, 10.936]]}, "structure_after_r2SCAN": {"cell_angstrom": [10.5, 10.5, 30.0], "elements": "O O O O O Si Si O Si Si Si Si O O O O O O Si O O O Si O Si Si O Si Si O O O O O O Si O O O O Si O O O O Si Si Si O O O Si Si Si O O O O O O O Si O O O Si O O Si Si O O Hf Hf O Hf Hf O Hf O O O O O Hf O O O O Hf O O Hf Hf Hf Hf Hf O Hf O O Hf Hf O O O O O O O O Hf O O Hf O Hf O O O O O Hf O O Hf O O O O O Hf O O O O Hf O Hf O O O Hf O Ba O O V Ba O O O Ba Ba V O Ba O O Ba O O O", "tags": "1110001010101101001111000100110001011100111010110101001111011100011100002121211222111211111221211111222121112222222222212111111221222111211212221111111111111111111", "positions_angstrom": [[7.447, 0.708, 10.032], [1.338, 7.76, 9.972], [5.644, 8.138, 15.025], [3.056, 2.138, 5.448], [9.836, 2.84, 7.741], [6.588, 8.017, 8.698], [9.499, 7.018, 12.579], [6.633, 6.939, 7.494], [2.812, 8.22, 9.498], [5.746, 5.693, 7.006], [5.638, 3.593, 11.447], [9.728, 3.36, 6.186], [9.466, 9.607, 10.481], [3.638, 1.305, 13.671], [7.892, 8.933, 8.543], [2.806, 0.576, 11.279], [4.562, 0.267, 6.615], [6.863, 2.815, 7.681], [6.535, 6.593, 11.546], [2.13, 4.619, 13.585], [6.599, 0.324, 14.79], [6.516, 7.306, 10.119], [1.737, 2.535, 6.282], [1.404, 1.349, 7.358], [3.181, 6.99, 6.861], [0.886, 6.2, 10.19], [0.522, 5.616, 8.69], [4.098, 9.515, 7.482], [9.559, 10.022, 12.025], [5.706, 6.492, 17.251], [2.936, 9.624, 8.634], [5.341, 8.984, 8.371], [10.031, 4.957, 6.312], [3.883, 9.352, 13.012], [1.696, 6.51, 6.46], [1.396, 1.379, 11.258], [3.74, 8.163, 10.792], [5.31, 7.063, 12.467], [3.284, 7.019, 8.496], [5.412, 4.876, 8.367], [4.008, 0.387, 12.436], [0.647, 1.556, 9.836], [6.468, 4.979, 11.426], [1.871, 3.975, 7.05], [4.129, 3.886, 11.986], [6.883, 3.196, 6.086], [2.508, 4.203, 12.077], [6.595, 9.344, 15.565], [3.531, 8.483, 6.359], [1.611, 2.854, 11.856], [0.426, 2.668, 5.326], [3.897, 7.859, 12.376], [5.512, 3.273, 8.481], [0.095, 1.511, 8.313], [10.131, 6.351, 11.219], [7.873, 7.005, 12.345], [5.464, 0.336, 11.706], [9.901, 8.638, 12.82], [6.562, 4.777, 5.957], [8.17, 0.273, 12.442], [6.703, 2.512, 12.094], [8.513, 10.189, 9.313], [9.449, 0.382, 8.216], [4.343, 6.039, 6.281], [8.344, 2.953, 5.478], [6.943, 0.964, 11.585], [5.427, 2.888, 10.009], [2.734, 7.052, 13.111], [0.892, 5.282, 7.152], [4.426, 1.811, 6.239], [4.299, 2.592, 7.662], [5.72, 2.302, 5.391], [7.418, 1.75, 23.87], [0.453, 2.701, 20.075], [2.165, 0.606, 24.289], [0.54, 8.26, 20.109], [3.917, 1.756, 23.87], [5.508, 9.48, 20.605], [4.394, 7.949, 16.849], [2.162, 5.86, 24.297], [0.414, 3.009, 22.291], [9.165, 8.299, 24.239], [9.182, 4.24, 20.604], [7.354, 4.067, 18.597], [5.572, 0.141, 18.736], [5.669, 0.606, 24.293], [3.33, 6.939, 18.346], [0.522, 4.164, 18.616], [2.129, 6.876, 20.545], [7.28, 8.243, 20.189], [5.859, 1.681, 20.097], [0.412, 5.535, 22.483], [3.912, 7.01, 23.867], [2.183, 0.353, 18.546], [9.165, 9.667, 22.76], [7.497, 2.853, 20.245], [5.827, 5.439, 18.956], [5.566, 9.686, 16.828], [9.178, 5.196, 18.665], [5.682, 4.188, 20.667], [9.162, 5.858, 24.3], [0.414, 1.752, 23.87], [5.666, 9.671, 22.764], [7.26, 9.557, 18.769], [5.664, 5.862, 24.296], [2.186, 9.473, 20.58], [3.981, 1.526, 18.448], [2.208, 4.175, 20.623], [7.417, 0.284, 22.472], [5.664, 3.048, 24.244], [9.166, 3.044, 24.252], [2.164, 9.673, 22.761], [2.161, 8.301, 24.233], [0.414, 8.261, 22.28], [7.415, 7.007, 23.869], [0.414, 0.288, 22.474], [9.164, 4.417, 22.778], [7.424, 3.007, 22.291], [5.661, 8.302, 24.239], [1.734, 5.414, 15.997], [3.915, 8.262, 22.281], [2.261, 1.674, 20.306], [3.968, 2.813, 20.108], [3.958, 4.343, 18.677], [9.197, 8.988, 20.577], [2.082, 5.483, 19.078], [2.341, 0.524, 16.551], [7.419, 8.256, 22.283], [3.914, 5.534, 22.484], [0.667, 1.604, 18.398], [3.918, 0.288, 22.477], [5.665, 4.422, 22.775], [2.166, 3.047, 24.244], [0.163, 6.661, 18.882], [7.808, 6.574, 19.235], [8.851, 1.876, 15.607], [0.413, 7.009, 23.866], [9.108, 5.383, 16.701], [3.772, 8.092, 20.171], [9.163, 0.601, 24.29], [5.487, 6.972, 20.188], [7.417, 5.534, 22.483], [2.162, 4.42, 22.773], [3.916, 3.01, 22.288], [10.379, 7.532, 16.342], [4.244, 5.447, 15.083], [8.096, 8.861, 15.861], [2.766, 6.039, 14.774], [6.994, 5.943, 15.089], [3.922, 9.337, 18.519], [0.332, 0.55, 12.248], [0.783, 9.27, 18.378], [3.875, 2.628, 16.022], [1.841, 9.949, 14.522], [7.167, 1.783, 15.662], [2.801, 7.731, 15.604], [9.192, 0.267, 17.789], [9.802, 6.236, 13.922], [6.428, 3.193, 15.14], [10.383, 3.91, 15.015], [6.702, 1.472, 17.288], [9.089, 1.727, 20.012], [2.023, 5.243, 10.894]]}, "run_times": ["melt and quench of 2 cells with the learned potential PET-MAD, 64 runs (163 atoms): 2,195 to 5,053 s each on 4 vCPUs (AMD EPYC, Intel Xeon).", "r²SCAN relaxation, 128 runs (163 atoms): 127 to 901 s each on 16 vCPUs (AMD EPYC, Intel Xeon).", "HSE06 single point, 4 runs (163 atoms): 440 to 866 s each on 16 vCPUs (AMD EPYC, Intel Xeon)."]}